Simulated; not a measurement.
{"property": "hyperfine couplings of a paramagnetic defect, as ESR and ENDOR would see them", "host": "bixbyite In₂O₃", "formula": "In2O3", "defect": "Ga on a site of In next to Mg on a site of In", "symbol": "Ga_In–Mg_In", "charge": 0, "spin_S": "1/2", "lies_on": "site 1 of In's 2 kinds (6 O at a mean 2.18 Å in the crystal) and site 2 of In's 2 kinds (6 O at a mean 2.19 Å in the crystal)", "method": "Every coupling is calculated by DFT, and not measured, in the plane-wave PAW program VASP 6.6.1 (a patched build), with the tensors as in Szász, Hornos, Marsman and Gali (Phys. Rev. B 88, 075202). Each is under its method's name: the screened hybrid HSE06; DD-PBE0, an unscreened hybrid with a share of 1/ε∞ = 0.232 of exact exchange (with ε∞ from r²SCAN in our DFT code); the meta-GGA r²SCAN; or the GGA PBEsol. With less exact exchange a trapped carrier tends to spread further. The cell has 160 sites, on r²SCAN's lattice from our DFT code, with the Γ point alone, a cutoff of 405 eV and the PAW files Ga_d_GW, In_d, Mg_pv and O. The starting structure and the spin came from an earlier search over sites, shapes and spins, in r²SCAN and HSE06 in our DFT code. HSE06 relaxed it at that spin, aiming at forces under 0.05 eV/Å. Each method was then made self-consistent at that one structure and spin, from HSE06's orbitals. The contact term includes VASP's perturbative term for the core's polarisation at O, which VASP finds with a GGA's potential in every method. It leaves out the frozen core's polarisation at Ga, In and Mg. The calculation is scalar-relativistic, with no spin–orbit coupling, and so has no g shift and no orbital term. It has no vibrations either. Nuclear spins, moments and abundances are from EasySpin's table, after Stone (IAEA INDC(NDS)-0658 and 0650).", "lab_check": "For nuclei other than transition-metal guests' own, the method passed its check against 73 measured couplings of 45 centres: HSE06's median error in a coupling's size was 7%, with 65 within 30%. DD-PBE0's was 7%, r²SCAN's 10% and PBEsol's 19%. HSE06's median error in 16 measured quadrupole couplings' sizes was 8%, and 58 of 71 centres had the point group of their source's model. Signs weren't checked, and many of the measured values were read from abstracts or from others' tables. Another 8 measured centres have no finished calculation.", "known_error": "In tests in HSE06 on a few centres, the largest coupling of the atom with the most spin changed by up to 7% in a cell twice as large (5 centres, in SiC, AlN, Si₃N₄ and HfO₂), by up to 3% with a higher cutoff and finer grids (9 centres), and by under 1% when relaxed further (10). In the first two of those tests, weaker couplings changed by up to 11% and 6%. All of those were at the Γ point. For five more centres in smaller cells of InGaZnO₄, In₂O₃ and ZnO, three of them at a mean-value point, the higher cutoff and finer grids changed none by over 4%. In narrower gaps the spin reaches further, and the errors are larger: for Se⁺ in Si, in PBEsol, 512 sites on a mesh changed the nearest Si's coupling by about 20%, and a weaker one by over a factor of two. Each PAW file was tested on a few small radicals or free ions, against all-electron X2C in PySCF in the same functional, with the coupling's operator by our own code. Each isotope below has VASP's error in a for the worst test with s-like spin, and for the worst with pure p or d spin, whose a comes from polarisation alone, where there was such a test. Those errors are percentages of the all-electron HSE06 value, and a positive one lies on the side away from zero. With p or d spin, much of r²SCAN's and PBEsol's difference from HSE06 in a is this error in the core's treatment, so b and the atoms' spins compare the functionals more fairly. The field gradients weren't tested in that way. Quadrupole couplings of B, Zn, Ga, Ge and In may be somewhat off. Searching 61 defects again, with three times the random moves, found a lower state at 7 of their 183 stable charges (4%).", "definitions": "Couplings are for H = S·A·I, with the state's whole spin S, and include the sign of the isotope's magnetic moment. The isotropic part a is the contact term. The axial part b is half of the dipolar principal value of largest size, so an axial tensor has a + 2b along its axis and a − b across it. At g = 2, 28.0 MHz splits a line by 1 mT. Vzz is the electric field gradient's principal value of largest size, and η is |Vxx − Vyy|/|Vzz|. In the methods other than HSE06, b and Vzz are from the principal values whose axes lie nearest to HSE06's. An atom's spin is the net spin, in electrons, of all the space that is nearer to it than to any other atom, so a vacancy's is shared among its neighbours. The parts by angular momentum are those within its PAW sphere, which misses much of a diffuse orbital and can take in some of a neighbour's. Places are in Å from the defect's middle. They and the axes are in the Cartesian frame of the primitive cell below. A small v is a vacancy.", "notes": ["The search met a lower state, at this charge or another, in which the host had rearranged further or another defect had formed. That state wasn't taken as a start."], "structure_in_HSE06": {"in_words": "One Ga lies on a 6-fold site of In, with 6 O at 2.00 to 2.15 Å. One Mg lies on a 6-fold site of In, with 6 O at 2.09 to 2.19 Å. Those two atoms are 3.98 Å apart.", "atoms_as_element_x_y_z_spin": ["Ga 1.52 0.00 1.29 -0.01", "Mg -1.52 0.00 -1.29 -0.01", "O 2.76 -0.82 2.62 0.00", "O 2.36 -1.30 0.00 0.00", "O 0.55 1.38 2.42 0.05", "O 0.14 -1.25 2.14 0.00", "O 2.78 1.34 0.39 0.00", "O 0.11 -0.84 -2.30 0.14", "O -2.66 -1.36 -2.46 0.00", "O 0.22 0.73 -0.26 0.77", "O -2.55 1.45 -0.07 0.02", "O -2.22 -1.30 0.30 0.00", "O -2.21 1.39 -2.83 0.00"]}, "spin_on_all_atoms_by_element": {"HSE06": {"Ga": -0.01, "In": -0.01, "Mg": -0.01, "O": 1.03}, "DD-PBE0": {"Ga": -0.01, "In": -0.01, "Mg": -0.01, "O": 1.03}, "r²SCAN": {"Ga": -0.01, "In": -0.01, "Mg": -0.01, "O": 1.03}, "PBEsol": {"Ga": -0.01, "In": -0.01, "Mg": -0.01, "O": 1.02}}, "isotopes": {"⁶⁹Ga": {"I": "3/2", "γ/2π_MHz/T": 10.248, "Q_barn": 0.171, "natural_abundance_percent": 60.108, "tests_on_radicals": {"with s-like spin": {"all_electron_a_in_HSE06_MHz": 1783, "VASP's_error_percent": {"HSE06": -1, "r²SCAN": -3, "PBEsol": 0}}, "with pure p spin": {"all_electron_a_in_HSE06_MHz": -310, "VASP's_error_percent": {"HSE06": 22, "r²SCAN": 31, "PBEsol": 5}}, "VASP's_error_in_b_in_HSE06_percent": -2}}, "²⁵Mg": {"I": "5/2", "γ/2π_MHz/T": -2.608, "Q_barn": 0.199, "natural_abundance_percent": 10.0, "tests_on_radicals": {"with s-like spin": {"all_electron_a_in_HSE06_MHz": -177, "VASP's_error_percent": {"HSE06": 0, "r²SCAN": -6, "PBEsol": 0}}, "VASP's_error_in_b_in_HSE06_percent": 1}}, "¹⁷O": {"I": "5/2", "γ/2π_MHz/T": -5.774, "Q_barn": -0.0256, "natural_abundance_percent": 0.038, "tests_on_radicals": {"with s-like spin": {"all_electron_a_in_HSE06_MHz": -275, "VASP's_error_percent": {"HSE06": 3, "r²SCAN": 15, "PBEsol": 6}}, "with pure p spin": {"all_electron_a_in_HSE06_MHz": -58.8, "VASP's_error_percent": {"HSE06": 5, "r²SCAN": 69, "PBEsol": 19}}, "VASP's_error_in_b_in_HSE06_percent": 2}}, "¹¹⁵In": {"I": "9/2", "γ/2π_MHz/T": 9.386, "Q_barn": 0.77, "natural_abundance_percent": 95.71, "tests_on_radicals": {"with s-like spin": {"all_electron_a_in_HSE06_MHz": 3007, "VASP's_error_percent": {"HSE06": -3, "r²SCAN": 0, "PBEsol": 1}}, "with pure p spin": {"all_electron_a_in_HSE06_MHz": -489, "VASP's_error_percent": {"HSE06": -3, "r²SCAN": 2, "PBEsol": -2}}, "VASP's_error_in_b_in_HSE06_percent": 0}}}, "about_the_shells": "No symmetry was imposed on the runs. The approximate point group has those of the crystal's operations that keep the nearby atoms within 0.07 Å (0.2 Å in a flexible network, if its bonds match), and the main spins and their couplings within 15%, in HSE06 or on a mesh if one was run. Spins and tensors are averaged over it, since the supercell and its k-point often have less symmetry than the defect. Where they split like nuclei by more than that, the group found is too low. A shell is the nuclei of one element that lie about as far from the defect's middle and whose principal values match within about 5% of the largest, by symmetry or by chance. Its values are their mean, and its place, neighbours and axis are those of one of them. Only the defect's own atoms, those with the most spin and the most strongly coupled are given, and none that lies nearly as close to the defect's image in the next cell. The values are for one frozen structure, whose spin can be gathered on fewer atoms than ESR finds. A real centre that hops or tunnels between like distortions shows their average, and one on another of the host's sites may differ.", "approximate_point_group": "C1", "shells": [{"nucleus": "⁶⁹Ga", "count": 1, "role": "the defect's own", "place_Å": "1.52 0.00 1.29", "from_the_nearest_atom_with_the_most_spin_Å": 2.15, "neighbours": "6 O at 2.00 to 2.15 Å", "spin_on_each_atom": {"HSE06": -0.007, "DD-PBE0": -0.007, "r²SCAN": -0.007, "PBEsol": -0.006}, "spin_in_its_sphere_in_HSE06": {"s": -0.003, "p": -0.005, "d": -0.001}, "isotropic_a_MHz": {"HSE06": -45.5, "DD-PBE0": -44.9, "r²SCAN": -45.7, "PBEsol": -46.0}, "axial_b_MHz": {"HSE06": -0.63, "DD-PBE0": -0.62, "r²SCAN": -0.79, "PBEsol": -0.58}, "principal_values_in_HSE06_MHz": [-46.7, -45.4, -44.2], "quadrupole_coupling_eQVzz/h_MHz": {"HSE06": 14.2, "DD-PBE0": 14.2, "r²SCAN": 13.2, "PBEsol": 12.7}, "η_in_HSE06": 0.49}, {"nucleus": "²⁵Mg", "count": 1, "role": "the defect's own", "place_Å": "-1.52 0.00 -1.29", "from_the_nearest_atom_with_the_most_spin_Å": 2.15, "neighbours": "6 O at 2.09 to 2.19 Å", "spin_on_each_atom": {"HSE06": -0.007, "DD-PBE0": -0.007, "r²SCAN": -0.007, "PBEsol": -0.005}, "spin_in_its_sphere_in_HSE06": {"s": -0.002, "p": -0.001}, "isotropic_a_MHz": {"HSE06": 3.6, "DD-PBE0": 3.58, "r²SCAN": 3.28, "PBEsol": 2.89}, "axial_b_MHz": {"HSE06": -0.24, "DD-PBE0": -0.23, "r²SCAN": -0.17, "PBEsol": -0.14}, "principal_values_in_HSE06_MHz": [3.88, 3.8, 3.13], "axis_of_b_in_HSE06": "0.70 0.42 0.57", "quadrupole_coupling_eQVzz/h_MHz": {"HSE06": -4.42, "DD-PBE0": -4.38, "r²SCAN": -4.15, "PBEsol": -3.98}, "η_in_HSE06": 0.67}, {"nucleus": "¹⁷O", "count": 1, "role": "the one with the most spin in HSE06", "place_Å": "0.22 0.73 -0.26", "neighbours": "1 Ga at 2.15 Å, 1 Mg at 2.15 Å and 1 In at 2.33 Å", "spin_on_each_atom": {"HSE06": 0.774, "DD-PBE0": 0.764, "r²SCAN": 0.676, "PBEsol": 0.555}, "spin_in_its_sphere_in_HSE06": {"s": 0.012, "p": 0.629}, "isotropic_a_MHz": {"HSE06": -49.3, "DD-PBE0": -47.5, "r²SCAN": -87.2, "PBEsol": -27.4}, "core's_part_of_a_in_HSE06_MHz": 99.9, "axial_b_MHz": {"HSE06": -115, "DD-PBE0": -114, "r²SCAN": -102, "PBEsol": -81.4}, "principal_values_in_HSE06_MHz": [-279, 67.1, 64.5], "axis_of_b_in_HSE06": "-0.33 0.59 0.74", "quadrupole_coupling_eQVzz/h_MHz": {"HSE06": -13.2, "DD-PBE0": -13.0, "r²SCAN": -11.2, "PBEsol": -8.52}, "η_in_HSE06": 0.17}, {"nucleus": "¹¹⁵In", "count": 1, "place_Å": "-1.14 2.25 1.31", "from_the_nearest_atom_with_the_most_spin_Å": 2.57, "neighbours": "5 O at 2.11 to 2.20 Å", "spin_on_each_atom": {"HSE06": -0.004, "DD-PBE0": -0.004, "r²SCAN": -0.004, "PBEsol": 0.0}, "spin_in_its_sphere_in_HSE06": {"s": -0.008, "p": -0.006, "d": 0.006}, "isotropic_a_MHz": {"HSE06": -197, "DD-PBE0": -192, "r²SCAN": -189, "PBEsol": -120}, "axial_b_MHz": {"HSE06": 1.53, "DD-PBE0": 1.51, "r²SCAN": 1.12, "PBEsol": 1.46}, "principal_values_in_HSE06_MHz": [-199, -198, -194], "axis_of_b_in_HSE06": "-0.16 0.60 0.78", "quadrupole_coupling_eQVzz/h_MHz": {"HSE06": -138, "DD-PBE0": -138, "r²SCAN": -131, "PBEsol": -131}, "η_in_HSE06": 0.55}, {"nucleus": "¹⁷O", "count": 1, "place_Å": "0.11 -0.84 -2.30", "from_the_nearest_atom_with_the_most_spin_Å": 2.58, "neighbours": "1 Mg at 2.09 Å and 3 In at 2.18 to 2.29 Å", "spin_on_each_atom": {"HSE06": 0.142, "DD-PBE0": 0.147, "r²SCAN": 0.189, "PBEsol": 0.216}, "spin_in_its_sphere_in_HSE06": {"s": 0.004, "p": 0.128}, "isotropic_a_MHz": {"HSE06": -26.5, "DD-PBE0": -25.7, "r²SCAN": -35.4, "PBEsol": -17.2}, "core's_part_of_a_in_HSE06_MHz": 20.8, "axial_b_MHz": {"HSE06": -23.9, "DD-PBE0": -24.8, "r²SCAN": -30.8, "PBEsol": -33.5}, "principal_values_in_HSE06_MHz": [-74.3, -2.72, -2.33], "axis_of_b_in_HSE06": "0.15 0.63 0.76", "quadrupole_coupling_eQVzz/h_MHz": {"HSE06": 1.66, "DD-PBE0": 1.72, "r²SCAN": 2.14, "PBEsol": 2.34}, "η_in_HSE06": 0.74}, {"nucleus": "¹¹⁵In", "count": 1, "place_Å": "-1.11 -2.11 -3.76", "from_the_nearest_atom_with_the_most_spin_Å": 4.7, "neighbours": "6 O at 2.13 to 2.29 Å", "spin_on_each_atom": {"HSE06": 0.001, "DD-PBE0": 0.001, "r²SCAN": 0.001, "PBEsol": 0.004}, "spin_in_its_sphere_in_HSE06": {"s": -0.002, "d": 0.003}, "isotropic_a_MHz": {"HSE06": -62.9, "DD-PBE0": -63.1, "r²SCAN": -86.0, "PBEsol": -79.6}, "axial_b_MHz": {"HSE06": 2.55, "DD-PBE0": 2.72, "r²SCAN": 3.41, "PBEsol": 4.4}, "principal_values_in_HSE06_MHz": [-65.7, -65.2, -57.8], "axis_of_b_in_HSE06": "0.53 0.61 0.59", "quadrupole_coupling_eQVzz/h_MHz": {"HSE06": -85.7, "DD-PBE0": -85.7, "r²SCAN": -83.3, "PBEsol": -85.2}, "η_in_HSE06": 0.39}, {"nucleus": "¹¹⁵In", "count": 1, "place_Å": "1.48 2.58 -0.92", "from_the_nearest_atom_with_the_most_spin_Å": 2.33, "neighbours": "6 O at 2.11 to 2.33 Å", "spin_on_each_atom": {"HSE06": -0.005, "DD-PBE0": -0.005, "r²SCAN": -0.005, "PBEsol": -0.004}, "spin_in_its_sphere_in_HSE06": {"s": -0.002, "p": -0.004, "d": -0.001}, "isotropic_a_MHz": {"HSE06": -52.0, "DD-PBE0": -51.1, "r²SCAN": -52.8, "PBEsol": -56.4}, "axial_b_MHz": {"HSE06": -2.5, "DD-PBE0": -2.45, "r²SCAN": -2.46, "PBEsol": -2.14}, "principal_values_in_HSE06_MHz": [-57.0, -50.1, -48.9], "axis_of_b_in_HSE06": "0.70 0.68 -0.21", "quadrupole_coupling_eQVzz/h_MHz": {"HSE06": 195, "DD-PBE0": 193, "r²SCAN": 177, "PBEsol": 166}, "η_in_HSE06": 0.63}, {"nucleus": "¹¹⁵In", "count": 1, "place_Å": "1.43 0.06 -3.77", "from_the_nearest_atom_with_the_most_spin_Å": 3.78, "neighbours": "6 O at 2.18 to 2.20 Å", "spin_on_each_atom": {"HSE06": -0.002, "DD-PBE0": -0.002, "r²SCAN": -0.002, "PBEsol": -0.002}, "spin_in_its_sphere_in_HSE06": {"s": -0.001, "p": -0.001}, "isotropic_a_MHz": {"HSE06": -26.6, "DD-PBE0": -26.7, "r²SCAN": -35.6, "PBEsol": -36.5}, "axial_b_MHz": {"HSE06": -0.52, "DD-PBE0": -0.52, "r²SCAN": -0.78, "PBEsol": -0.75}, "principal_values_in_HSE06_MHz": [-27.6, -26.1, -26.0], "axis_of_b_in_HSE06": "0.72 0.33 -0.61", "quadrupole_coupling_eQVzz/h_MHz": {"HSE06": 151, "DD-PBE0": 151, "r²SCAN": 142, "PBEsol": 147}, "η_in_HSE06": 0.14}], "agreement_between_methods": {"about": "Each is against HSE06. The overlap is 1 − Σ|s − s′|/Σ(|s| + |s′|) over all atoms, and is 1 where their spins are the same. The counts and the mean are over the shells above that have a principal value of 5 MHz or more in HSE06, and the mean is of the changes' sizes, in the principal value whose axis lies nearest to that of HSE06's largest. DD-PBE0 has nearly HSE06's share of exact exchange in this host, so their agreement is little test.", "DD-PBE0": {"overlap_of_the_atoms'_spins": 0.99, "shells_with_the_same_sign_of_a": "7 of 7", "same_strongest_shell": true, "mean_change_in_the_largest_principal_value_percent": 1}, "r²SCAN": {"overlap_of_the_atoms'_spins": 0.91, "shells_with_the_same_sign_of_a": "7 of 7", "same_strongest_shell": true, "mean_change_in_the_largest_principal_value_percent": 16}, "PBEsol": {"overlap_of_the_atoms'_spins": 0.79, "shells_with_the_same_sign_of_a": "7 of 7", "same_strongest_shell": true, "mean_change_in_the_largest_principal_value_percent": 23}}, "host_crystal": {"space_group": "Ia-3", "primitive_cell_Å": ["5.0785 5.0785 5.0785", "5.0785 -5.0785 -5.0785", "-5.0785 5.0785 -5.0785"], "supercell_matrix": [[-1, 1, 0], [-1, -1, -2], [-1, -2, -1]], "nearest_image_Å": 14.4}, "run_times": ["a rough start in PBEsol or PBEsol+U, an HSE06 relaxation, and the couplings in HSE06 and then in the three other methods, in VASP (160 atoms): 3,727 s on 32 vCPUs (Intel Xeon)."]}